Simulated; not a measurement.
{"material": "amorphous Hf₅₆Ti₄₄ oxide", "nominal_atomic_percent": {"Hf": 18.67, "O": 66.67, "Ti": 14.67}, "how_its_cells_were_made": "The learned potential PET-MAD-S 1.6 cooled 6 melts of about 102 atoms (starting temperature 3900 to 4400 K) at 87 to 97 K/ps, with its pressure corrected to DFT's, to 45% of their starting temperature, and then to 300 K in a few ps. VASP, in r²SCAN+rVV10 without spin, then relaxed each glass's atoms and volume at 0 K. Springs kept the hot anions from pairing. So fast a quench leaves more disorder than a real glass has, and the composition may really crystallise or unmix.", "cell": "Number 4 of 5. One cell's values scatter about the glass's.", "atoms_in_the_cell": {"Hf": 19, "O": 68, "Ti": 15}, "structure": {"method": "A learned potential's quench, last relaxed in r²SCAN+rVV10 by our DFT code.", "cubic_cell_side_angstrom": 10.63, "positions_angstrom": {"Hf": [[9.2, 2.77, 2.83], [7.18, 4.54, 6.97], [5.96, 10.2, 3.44], [5.63, 2.64, 2.29], [9.8, 2.04, 6.75], [0.8, 9.12, 7.23], [5.83, 1.83, 8.68], [7.63, 4.42, 10.29], [7.85, 9.73, 7.89], [1.98, 6.28, 2.13], [0.27, 3.79, 0.18], [9.86, 6.94, 5.57], [2.13, 0.81, 5.62], [2.99, 8.37, 4.6], [6.18, 7.03, 8.96], [2.4, 2.94, 2.43], [3.15, 7.88, 10.02], [2.39, 2.3, 8.42], [3.91, 4.58, 10.36]], "O": [[3.28, 6.01, 8.97], [4.01, 2.86, 1.01], [1.18, 2.59, 6.68], [2.35, 0.94, 1.86], [10.41, 6.85, 7.71], [1.74, 2.33, 4.31], [9.5, 7.97, 0.99], [3.37, 9.52, 0.47], [7.7, 8.36, 9.54], [3.66, 1.77, 6.52], [6.3, 4.48, 2.4], [9.34, 8.84, 6.26], [1.38, 2.05, 10.25], [7.27, 9.75, 1.56], [9.82, 1.88, 8.75], [8.94, 3.49, 0.89], [0.72, 9.9, 0.53], [3.69, 6.43, 0.96], [7.29, 3.3, 8.66], [0.49, 5.21, 5.91], [5.62, 1.42, 4.27], [1.3, 4.15, 8.79], [4.1, 3.18, 3.58], [1.13, 7.96, 5.53], [1.77, 4.74, 3.51], [4.61, 8.84, 2.7], [8.42, 0.57, 6.66], [5.74, 5.26, 10.17], [1.62, 8.44, 8.9], [5.77, 7.67, 0.43], [7.53, 1.69, 2.46], [3.31, 4.35, 6.02], [3.61, 6.64, 3.48], [0.28, 0.2, 6.07], [7.87, 6.19, 0.92], [2.14, 4.44, 0.89], [6.59, 8.28, 7.2], [1.46, 0.45, 8.3], [7.72, 9.86, 4.26], [1.37, 7.22, 0.33], [6.58, 7.01, 3.23], [7.69, 5.81, 8.53], [2.8, 9.65, 6.51], [1.7, 8.23, 2.8], [4.01, 1.07, 9.46], [9.35, 1.86, 4.68], [10.4, 10.34, 3.37], [0.09, 5.47, 1.56], [8.74, 4.67, 3.33], [0.38, 2.77, 2.04], [9.33, 0.85, 0.48], [5.5, 5.69, 7.41], [9.65, 4.87, 9.62], [3.71, 7.25, 6.22], [6.49, 2.48, 0.22], [2.46, 10.29, 4.01], [7.21, 0.42, 9.44], [6.06, 2.69, 6.79], [8.05, 5.92, 5.58], [5.81, 0.05, 7.46], [5.21, 0.61, 1.71], [6.08, 4.33, 5.07], [9.71, 7.2, 3.62], [4.53, 8.33, 8.62], [9.94, 9.62, 8.85], [4.1, 3.41, 8.76], [9.22, 3.94, 7.0], [4.93, 9.36, 5.06]], "Ti": [[9.24, 10.43, 4.9], [0.11, 0.68, 9.69], [10.48, 5.07, 7.99], [7.56, 8.15, 0.7], [4.92, 9.22, 6.93], [3.73, 0.61, 0.61], [1.69, 4.04, 5.21], [7.04, 5.35, 3.91], [4.99, 7.19, 2.28], [9.29, 6.28, 2.13], [0.13, 8.42, 10.33], [1.28, 10.02, 2.48], [7.6, 0.84, 0.64], [3.75, 5.77, 7.15], [4.87, 2.72, 5.37]]}}, "density": {"method": "The volume that VASP's r²SCAN+rVV10 gave after the learned potential's quench.", "known_error": "It was 4% from the measured density (root mean square) in 45 oxide glasses and dense films.", "g_per_cm3": 7.19}, "thermal_conductivity": {"method": "Calculated by the harmonic theory of Allen and Feldman, in r²SCAN+rVV10 without spin, by our plane-wave PAW DFT code. That relaxed the cell's atoms again at its volume, to 0.003 eV/Å, and found its force constants by perturbation theory, at 500 eV and Γ. They were interpolated to 4×4×4 wavevectors, with the long-ranged forces of the Born charges. A mode's diffusivity sums its couplings to the others by the heat flux, and we gave that sum's delta function a Gaussian's standard deviation of 1.2 meV, which is four spacings of the lower half of the modes. The modes have Bose–Einstein statistics, and the structure is frozen at every temperature. Anharmonicity, the long free paths of sound waves, any electrons' heat and a film's interfaces are left out.", "known_error": "It usually reads low, and it failed its check on films. For about 55 bulk oxide glasses at room temperature, it gave a median 0.8 of the measured value, and 0.65 to 1.1 for eight in ten. About a quarter of those were measured as diffusivities, which we multiplied by our own heat capacities. For 19 oxide and nitride films the median was 0.8 too, but that range was 0.5 to 1.6, and it predicted the changes between one laboratory's films no better than assuming none. In–Zn and In–Ga–Zn oxides read 0.45 to 0.75, and no oxide of Hf or Zr could be checked. Other temperatures are nearly unchecked, and the cold values can be much lower still, as Si₃N₄'s was at 100 K.", "at_300_k_w_per_m_k": 0.881, "along_x_y_and_z_at_300_k_w_per_m_k": [0.858, 0.874, 0.912], "by_temperature_w_per_m_k": {"100 K": 0.392, "150 K": 0.567, "200 K": 0.704, "250 K": 0.806, "300 K": 0.881, "400 K": 0.978, "500 K": 1.03, "600 K": 1.07}}, "dielectric_response": {"method": "Perturbation theory in r²SCAN+rVV10 by our DFT code, on a shifted 2×2×2 mesh, with the ions' part from the harmonic modes at Γ. One soft mode can dominate that part in a cell.", "known_error": "These weren't themselves checked against measurements. In 356 oxide cells both constants were a median 2% above those of a method in VASP, whose static constant erred by about 25% against measured oxides. That one was 1.6 to 1.8 times too high for five of nine films with much La or Zr, and only 0.4 to 0.6 of the four highest measured constants, those of Nb₂O₅, SrTa₂O₆, LaLuO₃ and a bismuth borate.", "electronic_dielectric_constant": 4.85, "static_dielectric_constant": 22.5, "mean_born_charges_e": {"Hf": 5.31, "O": -2.55, "Ti": 4.85}}, "notes_on_the_results": {"remarks": ["One melt gave no relaxation. The relaxation stalled."]}, "run_times": ["r²SCAN+rVV10 relaxation, perturbation theory with a field and Allen–Feldman sums in our DFT code (102 atoms): 827 s on 16 vCPUs (AMD EPYC)."]}